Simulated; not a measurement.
{"formula": "CaO", "space_group": "Pm-3m", "property": "effective masses", "method": {"name": "r²SCAN without spin–orbit coupling or phonons, as the bare bands' conductivity masses, averaged over each edge's carriers at 300 K", "program": "The DFT code and BoltzTraP2 26.3.1", "known_error": "In our tests against HSE06 with spin–orbit coupling, r²SCAN's mean masses were 8% off for the electrons of 12 semiconductors and 13% off for the holes of nine, which were mostly too light."}, "notes": ["The distance to the next band is the least at one k-point, among the states within 0.1 eV of the edge.", "The remaining notes are on the crystal's structure and ground state.", "The gap in r²SCAN is typically 20 to 30% too narrow, by our tests."], "values": {"electron_mass_mₑ": 0.73, "electron_density_of_states_mass_mₑ": 1.4, "effective_density_of_conduction_states_at_300_K_per_cm3": 4e+19, "conduction_bottom_at": "Γ", "distance_to_the_next_conduction_band_eV": 0.0, "hole_mass_mₑ": 0.8, "hole_density_of_states_mass_mₑ": 2.3, "effective_density_of_valence_states_at_300_K_per_cm3": 8.9e+19, "valence_top_at": "M", "distance_to_the_next_valence_band_eV": 1.94}, "measured": ["Measured on CaO (phase not stated): electron mass 0.5 m_e (700 K, Hall mobility)."], "structure": {"cell": {"a": 2.903}, "sites": [["Ca", "1a", 0, 0, 0], ["O", "1b", 0.5, 0.5, 0.5]], "relaxed_in": "r²SCAN", "starting_structure": "a calculated one from the Materials Cloud three-dimensional crystals database, as copied in the data set Massive Atomic Diversity"}, "ground_state": {"method": "r²SCAN", "program": "dft", "energy_above_hull_meV_per_atom": 477, "magnetic_order": "none"}, "notes_on_the_results": {"notes": ["Two bands meet at the conduction bottom.", "The remaining notes are on the crystal's structure and ground state.", "The crystal lies 477 meV per atom above another structure of this formula, a measured one (COD 9006712) in space group Fm-3m."]}, "run_times": {"this_property": ["r²SCAN single point with band energies, 6 runs (2 atoms, 500 k-points): from 3 s (bands at 227 k-points) to 5 s (bands at 320 k-points) on 4 vCPUs (AMD EPYC), summing to 26 s.", "BoltzTraP2, band interpolation and Boltzmann transport (2 atoms, 5 bands, 647 irreducible k-points): 1.8 min on 4 vCPUs (AMD EPYC).", "Together these used 8.9 vCPU-minutes."]}}